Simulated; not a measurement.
{"formula": "Pt3Cu5", "space_group": "C2/m", "property": "plasma frequency and Fermi velocity", "method": {"name": "r²SCAN", "program": "The DFT code and BoltzTraP2 26.3.1", "known_error": "In our tests on 28 metals, its plasma frequencies missed the measured ones by 13% in the median and were mostly too high, most of all in the magnets Fe and FeSn, at 1.7 and 2.6 times the measured."}, "notes": ["BoltzTraP2 interpolated the bands from 12067 irreducible k-points. The sums over the Fermi surface are at 300 K, without spin–orbit coupling. The plasma frequency is Drude's, unscreened. All electrons are taken to have one mean free path λ, which isn't calculated. Correlations that make electrons heavier are left out."], "values": {"plasma_frequency_eV": 5.77, "rms_fermi_velocity_1e5_m_per_s": 6.0, "resistivity_times_mean_free_path_1e-16_ohm_m2": 9.87, "lowest_plasma_frequency_eV": 5.72, "highest_plasma_frequency_eV": 5.8, "resistivity_times_mean_free_path_along_best_axis_1e-16_ohm_m2": 9.17, "resistivity_times_mean_free_path_along_worst_axis_1e-16_ohm_m2": 10.7}, "structure": {"cell": {"a": 8.952, "b": 5.417, "c": 4.472, "beta": 105.88}, "sites": [["Pt", "2a", 0, 0, 0], ["Pt", "4i", 0.2539, 0, 0.5072], ["Cu", "2b", 0, 0.5, 0], ["Cu", "4e", 0.25, 0.25, 0], ["Cu", "4h", 0, 0.2536, 0.5]], "relaxed_in": "r²SCAN", "starting_structure": "a calculated one from the Alexandria database"}, "ground_state": {"method": "r²SCAN", "program": "dft", "energy_above_hull_meV_per_atom": 18, "magnetic_order": "none"}, "notes_on_the_results": {"notes": ["The plasma frequency is 5.80 eV normal to the bc plane, 5.79 along b and 5.72 along c, with a root mean square of 5.77. On their own k-mesh, these sums have 0.46 states per eV and atom at the Fermi level.", "The resistivity times λ is 9.17 × 10⁻¹⁶ Ω m² along b, 9.85 at 18° from [101] and 10.7 at 20° from [10−1], with a harmonic mean of 9.87."]}, "run_times": {"this_property": ["r²SCAN single point with band energies, 26 runs (8 atoms, 448 k-points): from 11 s (bands at 729 k-points) to 29 s (bands at 928 k-points) on 16 vCPUs (Intel Xeon), summing to 7.5 min.", "BoltzTraP2, band interpolation and Boltzmann transport, 3 runs (8 atoms, 9 bands): from 11 s (218 irreducible k-points) to 18 s (1,459 irreducible k-points) on 4 vCPUs (AMD EPYC), summing to 42 s.", "BoltzTraP2, band interpolation and Boltzmann transport, 2 runs (8 atoms, 9 bands): 59 s (4,226 irreducible k-points) and 5.7 min (12,067 irreducible k-points) on 32 vCPUs.", "Together these used 5.6 vCPU-hours."]}}